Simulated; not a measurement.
{"formula": "Ba4Ru3PoO12", "space_group": "C2/m", "property": "refractive index and optical absorption", "method": {"name": "r²SCAN by independent particles, moved to HSE06's gap, without excitons, local fields, phonons or spin–orbit coupling", "program": "dft", "known_error": "We have no test on magnets, and in our tests on 54 other crystals with direct gaps over 1.2 eV, it missed the refractive index measured below the gap by 3% on average."}, "notes": ["Spin–orbit coupling, which is left out, may change the gap and this spectrum.", "The onsets share the error of HSE06's gap. In our one test on a magnet of a 4d or 5d metal HSE06's gap was about 2 eV wider than the measured one, and in 44 magnetic insulators of 3d metals it missed by 0.7 eV on average.", "The remaining notes are on the crystal's structure and ground state.", "Nearly all the compounds of Po from which the hull is built are copies of like elements' compounds, so a missing competing phase is likelier than usual.", "Without spin–orbit coupling, the gap in r²SCAN of a compound of Pb, Bi or Po can be far wider than the real one, as it is in PbTe and Bi₂Te₃.", "The magnetic orders were compared without spin–orbit coupling, which is strong on Ru, and can change which is lowest.", "r²SCAN can choose the wrong magnetic order, or give one to a crystal that really has none."], "caution": "Some of these results are doubtful; see the notes after them.", "values": {"refractive_index_at_long_wavelengths": 2.8, "electronic_permittivity": 7.82, "refractive_index_at_589_nm": 2.23, "refractive_index_at_589_nm_by_polarisation": {"at 54° from c": 2.19, "along b": 2.17, "at 36° from a": 2.35}, "birefringence_at_long_wavelengths": 0.955, "birefringence_at_589_nm": 0.173, "abbe_number": null, "onset_of_direct_absorption_at_1_per_μm_eV": 1.56, "onset_above_band_gap_eV": 0.09, "onset_of_direct_absorption_at_10_per_μm_eV": 1.57, "direct_absorption_at_589_nm_per_μm": 9.2, "efficiency_of_an_ideal_solar_cell_0.5_μm_thick_by_direct_absorption_percent": 28.6}, "structure": {"cell": {"a": 10.211, "b": 5.873, "c": 10.258, "beta": 107.35}, "sites": [["Ba", "4i", 0.2096, 0, 0.647], ["Ba", "4i", 0.3717, 0, 0.1052], ["Ru", "2a", 0, 0, 0], ["Ru", "4i", 0.0975, 0, 0.2574], ["Po", "2d", 0, 0.5, 0.5], ["O", "4i", 0.0994, 0, 0.8553], ["O", "4i", 0.2995, 0, 0.3443], ["O", "8j", 0.0715, 0.2368, 0.3852], ["O", "8j", 0.1225, 0.233, 0.1247]], "relaxed_in": "r²SCAN", "starting_structure": "a guess, made by putting other elements into another crystal's structure, with its cell estimated from like compounds, by learned potentials and a fit to DFT's volumes"}, "ground_state": {"method": "r²SCAN", "program": "dft", "energy_above_hull_meV_per_atom": 13, "magnetic_order": "antiferromagnetic"}, "notes_on_the_results": {"notes": ["Every transition is moved up by 1.06 eV, which makes the least direct gap 1.56 eV, as in HSE06. The band gap in HSE06 is 1.48 eV, and without phonons nothing is absorbed between the two.", "The transition across r²SCAN's least direct gap is forbidden or nearly so: its Kane energy 2|p|²/m is under 0.01 eV. The first transition at that point whose mean Kane energy is 1 eV or more lies 1.13 eV higher. But absorption is strong just above that gap, so the transition across the least direct gap doesn't describe the edge.", "Up to 9 eV, the mean ε₂, smoothed by 0.1 eV, has 7 peaks, of which the lowest in energy and the most prominent are 11 at 1.7 eV, 11 at 2.7 eV, 6.7 at 5.1 eV and 6.9 at 7.4 eV.", "Light of 589 nm lies above the direct gap, so the index there is the real part of a complex one, which we haven't tested and which can change fast with the wavelength. The mean index rises by 1.6726 from 656 to 486 nm, for an Abbe number of 0.7, which doesn't count, since the crystal absorbs at or near those wavelengths.", "Sunlight (AM1.5G) offers 29.8 mA/cm² above the band gap of 1.48 eV, of which a film 500 nm thick on a mirror, with no reflection at its front, absorbs 26.4 by direct transitions. With only the radiative loss of a perfect absorber with that gap, a film's efficiency would be 28.6%. That is as uncertain as the absorption near the edge.", "The shift exceeds the gap that it corrects, so the strength of the absorption near the edge is uncertain. Where that absorption is strong, the index is uncertain too, even at long wavelengths. In a magnet one shift for all transitions is crude, and those within an ion's own shell, which colour many such crystals, are missing. With Po, spin–orbit coupling could lower the edge by anything from almost nothing to about 1.2 eV, and no value from this spectrum is corrected for that. If p, d or f levels of Po form a band edge, spin–orbit coupling mixes them, which can brighten a weak or forbidden transition, though not one that parity forbids.", "HSE06 can hold up moments and open a false gap in a compound of a 4d or 5d metal that is really a metal, as many ruthenates and molybdates are.", "The remaining notes are on the crystal's structure and ground state.", "The crystal's relaxation began in space group R-3m with 20 atoms in the primitive cell, and didn't keep that symmetry.", "The ground state's band edges weren't searched for again with spin–orbit coupling, so its gap with that may be too wide."]}, "run_times": {"this_property": ["HSE06 single point with band energies (40 atoms, 12 k-points, bands at 13 k-points, spin-polarised): 3.6 min on 32 vCPUs (Intel Xeon).", "r²SCAN single point with independent-particle optics, 2 runs (40 atoms, 72 k-points, spin-polarised): 4.3 min (1 k-point for the optics, 122 empty bands) and 1.8 h (193 empty bands, k·p interpolation between the k-points) on 16 vCPUs (Intel Xeon).", "Together these used 32 vCPU-hours."]}}